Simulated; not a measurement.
{"formula": "Sc6Co7Al16", "space_group": "Fm-3m", "property": "electric field gradients and quadrupole couplings", "method": {"name": "r²SCAN", "program": "dft", "known_error": "In our tests on 74 crystals, 83 quadrupole couplings of various elements lay typically 10% from the measured ones, and within 25% four times in five, though small ones can be far off."}, "notes": ["The gradients are for atoms at rest. Vzz is the tensor's principal value of largest size. A coupling is the size of eQVzz/h, for the isotope's tabulated quadrupole moment Q (Stone, IAEA, INDC(NDS)-0833, 2021). A site's number counts its element's sites in the structure's order."], "structure": {"cell": {"a": 11.983}, "sites": [["Sc", "24e", 0.2936, 0, 0], ["Co", "4a", 0, 0, 0], ["Co", "24d", 0, 0.25, 0.25], ["Al", "32f", 0.1189, 0.1189, 0.1189], ["Al", "32f", 0.3327, 0.3327, 0.3327]], "relaxed_in": "r²SCAN", "starting_structure": "a guess, made by putting other elements into another crystal's structure, and relaxing or resizing it with learned potentials"}, "values": {"sites": {"Sc": {"Vzz_1e21_V_per_m2": 4.76, "asymmetry": 0.0, "isotope": "45Sc", "quadrupole_coupling_size_MHz": 25.3, "highest_NQR_line_MHz": 5.43}, "Co1": {"Vzz_1e21_V_per_m2": 0.0}, "Co2": {"Vzz_1e21_V_per_m2": 2.7, "asymmetry": 0.18, "isotope": "59Co", "quadrupole_coupling_size_MHz": 27.4, "highest_NQR_line_MHz": 5.86}, "Al1": {"Vzz_1e21_V_per_m2": -0.15, "asymmetry": 0.0, "Vzz_axis": "along ⟨111⟩ (towards a neighbouring Co)", "isotope": "27Al", "quadrupole_coupling_size_MHz": 0.533, "highest_NQR_line_MHz": 0.16}, "Al2": {"Vzz_1e21_V_per_m2": 2.01, "asymmetry": 0.0, "Vzz_axis": "along ⟨111⟩", "isotope": "27Al", "quadrupole_coupling_size_MHz": 7.14, "highest_NQR_line_MHz": 2.14}}}, "ground_state": {"method": "r²SCAN", "program": "dft", "energy_above_hull_meV_per_atom": 0, "magnetic_order": "none"}, "notes_on_the_results": {"notes": ["By Löwdin's projections, Al1's p orbital along the axis of Vzz holds 0.75 electrons, and the two across it 0.82 each on average; Al2's p orbital along the axis of Vzz holds 0.82 electrons, and the two across it 0.84 each on average. These counts move charge from anions to cations, so they compare only between sites with like neighbours, and to about 0.03 electron. In our tests an imbalance of under 0.2 electron followed the gradient poorly.", "At Sc and Co2, a coarser mesh of k-points may change the gradient by up to a quarter, or by 0.04 × 10²¹ V/m² where it is small."]}, "run_times": {"this_property": ["r²SCAN single point with electric field gradients (29 atoms, 6×6×6 k-mesh): 10 s on 16 vCPUs (AMD EPYC).", "r²SCAN single point with electric field gradients (29 atoms, 5×5×5 k-mesh): 20 s on 4 vCPUs (AMD EPYC).", "r²SCAN single point (29 atoms, 6×6×6 k-mesh): 8 s on 16 vCPUs (AMD EPYC).", "Together these used 6.1 vCPU-minutes."]}}